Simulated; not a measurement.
{"formula": "Y2Pd2In", "space_group": "P4/mbm", "property": "vacancy", "of": {"defect": "Pd vacancy", "charge": 0}, "method": {"name": "r²SCAN supercell, relaxed in a fixed cell", "program": "dft", "known_error": "In 25 pure metals the vacancy's energy was 0.3 eV from the measured one on average and up to 1.1 eV off; no alloy or metallic compound was checked, and of magnetic compounds only two oxides, whose O vacancies were 0.3 and 0.9 eV too high."}, "notes": ["It is in a supercell of 60 atoms that repeats every 10.9 Å.", "In the compound the chemical potential of Pd is at most its element's, and wherever it is lower, the vacancy costs less by as much."], "caution": "The crystal's structure or ground state is in some doubt; see the notes after the results.", "structure": {"cell": {"a": 7.709, "c": 3.701}, "sites": [["Y", "4g", 0.1746, 0.6746, 0], ["Pd", "4h", 0.3726, 0.8726, 0.5], ["In", "2b", 0, 0, 0.5]], "relaxed_in": "r²SCAN", "starting_structure": "a calculated one from the Materials Project"}, "values": {"formation_energy_with_its_atom_put_in_its_element_eV": 1.63, "the_same_with_no_atom_moved_eV": 1.69, "element_as": "fcc Pd (space group Fm-3m, ferromagnetic in r²SCAN, unlike the real metal; the moments lower that metal by about 10 meV per Pd atom)", "change_of_net_moment_muB": 0.0}, "ground_state": {"method": "r²SCAN", "program": "dft", "energy_above_hull_meV_per_atom": 0, "magnetic_order": "none"}, "notes_on_the_results": {"notes": ["Relaxing moves the nearest atoms: 1 Pd by 0.14 Å inwards; 6 Y by 0.01 Å inwards on average; 2 In by 0.05 Å outwards.", "A learned potential (PET-OMat) gave DFT its first guess, and found no other low minimum by pushing the atoms around this vacancy.", "The remaining notes are on the crystal's structure and ground state.", "Learned potentials relaxed some other structures of this formula and put them higher, and DFT didn't calculate them, so one may still be lower."]}, "run_times": {"this_property": ["The learned potential PET-OMat, relaxations of a supercell with a vacancy (59 atoms, 1 defect position): 36 s on 16 vCPUs (AMD EPYC).", "r²SCAN relaxation in a fixed cell, 2 runs (3×3×3 k-mesh, 4 steps): 56 s (59 atoms) and 60 s (60 atoms) on 16 vCPUs (AMD EPYC).", "r²SCAN single point, 4 runs (59 atoms): from 54 s (3×3×3 k-mesh) to 3.0 min (108 k-points) on 16 vCPUs (AMD EPYC), summing to 7.4 min.", "r²SCAN single point, 2 runs (10 atoms): 10 s (162 k-points) and 21 s (648 k-points) on 4 vCPUs (AMD EPYC).", "Together these used 2.7 vCPU-hours.", "Its runs, timed or not, include those on the perfect crystal, but not any shared ones behind its element's energy."]}}